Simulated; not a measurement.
{"formula": "ZrO2", "space_group": "P4_2/nmc", "property": "barrier to an ion's migration", "of": {"ion": "O", "charge": -2, "mechanism": "vacancy", "path": "the easiest that leads in all three directions"}, "method": {"name": "r²SCAN in a supercell, on paths from nudged elastic bands in the learned potential PET-MAD", "program": "The DFT code, with UPET 0.3.1 and ASE 3.30 for the paths", "known_error": "For doubly charged ions in crystals without moments we have compared only four barriers with measurements, which plain r²SCAN missed by 0.1 to 0.3 eV, three of them too low."}, "notes": ["The barrier is the least energy, above the lowest form of one isolated vacancy, at which the hops that were found join into one network in three directions. The energy to make the vacancy, its binding to other defects, and zero-point motion are left out.", "The supercell has 48 atoms and repeats every 8.9 Å, with the crystal's lattice held. The vacancy is made by removing O²⁻, against a uniform background charge, so no polaron goes with it.", "The potential's own values and the size corrections come from structures that the learned potential PET-MAD relaxed and DFT didn't. The potential was trained on r²SCAN, and has no notion of charge.", "Each energy has its own size correction, for the strain between the defect and its periodic copies, which the potential finds in a cell of 288 atoms. By a sum over point charges, the charge's interaction with its copies makes the barrier too high by about 0.7 eV divided by the static permittivity, which wasn't calculated.", "Fixed settings of the search for hops, unless a run says otherwise: BFGS relaxes the defect's forms to 0.015 eV/Å or for 150 steps, whichever comes first. A band starts with 5 to 9 images between its ends, and has springs of 1 eV/Å² and the improved tangent. FIRE moves it to 0.3 eV/Å or for 25 steps, and then, with its top image climbing and looser limits for the others, to 0.04 eV/Å or for 80 steps. A band that passes a resting place is split there. A top image that hasn't settled is then moved on its own, by BFGS. A hop is given up if its ends relax to other places, if over 0.12 eV/Å is left on its top image, or if an atom jumps over 2.2 Å between images. In a larger cell BFGS relaxes each form and saddle to 0.01 eV/Å or for 110 steps, with a saddle kept from moving along its band. Any band still running 120 minutes into the search is stopped, and so is any relaxation at 180 minutes.", "Fixed settings of DFT's correction of a hop: it takes up to 10 quasi-Newton steps, which start from the potential's force constants and move no atom over 0.2 Å. They end once the next is predicted to change the energy by under 0.02 eV, or 0.06 after the last that is allowed, and that change is added. A saddle whose first forces reach 0.15 eV/Å (rms) is also tested by a step off it.", "The remaining notes are on the crystal's structure and ground state.", "The gap in r²SCAN is typically 20 to 30% too narrow, by our tests."], "caution": "Some of these results are doubtful; see the notes after them.", "values": {"barrier_in_all_three_directions_eV": 0.78, "hops_calculated_in_DFT": [{"between": "two O sites", "length_Å": 2.61, "direction": "along c", "saddle_above_the_lowest_form_eV": 0.78}], "neighbours_of_the_moving_ion": {"at_the_limiting_saddle": "2 Zr at 2.00 Å and 8 O at 2.69 to 3.03 Å", "nearest_other_atom_there": "Zr at 3.07 Å", "nearest_Zr_there_had_they_not_moved": "1.83 Å", "nearest_Zr_when_it_is_on_its_lattice_site": "4 at 2.07 to 2.40 Å"}, "size_correction_in_the_barrier_eV": 0.07, "by_the_learned_potential_alone": {"barrier_in_all_three_directions_eV": 0.68, "energies_along_the_limiting_hop_without_size_correction_eV": [0.0, 0.27, 0.55, 0.62, 0.48, 0.21, 0.0], "limiting_hop_bows_by_Å": 0.0}}, "structure": {"origin_choice": 2, "cell": {"a": 3.601, "c": 5.228}, "sites": [["Zr", "2a", 0.75, 0.25, 0.75], ["O", "4d", 0.25, 0.25, 0.0532]], "relaxed_in": "r²SCAN", "starting_structure": "a calculated one from the Materials Project"}, "ground_state": {"method": "r²SCAN", "program": "dft", "energy_above_hull_meV_per_atom": 27, "magnetic_order": "none"}, "notes_on_the_results": {"notes": ["The path also needs 1 other kind of hop, with a lower saddle, which this calculation left to the potential.", "On the potential's vacancy and saddle, r²SCAN found forces of 0.14 eV/Å (rms). Relaxing them in r²SCAN moved atoms by up to 0.08 Å. That took 1 step for the vacancy and 1 step for the saddle.", "The easiest path, which crosses the crystal in the ab plane, takes 0.39 eV, by a calculation that rests partly on structures which only the potential relaxed.", "In the supercell the potential has 0.46 eV for the saddle that limits its own easiest path, and on the same structures, with no atom moved, a second potential, PET-OMat, has 0.46 eV.", "The search follows a limited number of forms and hops, and can miss a lower path. Of 5 candidate hops, 2 were followed to a saddle.", "The remaining notes are on the crystal's structure and ground state.", "The crystal lies 27 meV per atom above another structure of this formula, a measured one (COD 2300296) in space group P2_1/c."]}, "run_times": {"this_property": ["The learned potential PET-MAD, relaxations and nudged elastic bands for a vacancy's hops (47 atoms, at least 2 paths, minima and saddles relaxed again with 287 atoms): 5.6 min on 16 vCPUs (Intel Xeon).", "The learned potential PET-MAD, finite-difference Hessian to precondition DFT's steps, 2 runs (47 atoms): 45 to 46 s each on 4 vCPUs.", "r²SCAN single point, 4 runs (47 atoms, 1 k-point, charged cell): 16 to 28 s each on 4 vCPUs (Intel Xeon), summing to 91 s.", "Together these used 1.7 vCPU-hours."]}}